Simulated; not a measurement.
{"formula": "Ac2NbVO6", "space_group": "R-3", "property": "relaxed structure and formation energy", "method": {"name": "r²SCAN+U (U = 1 eV on V)", "program": "dft", "known_error": "On oxides and halides with a U in our tests, it missed measured formation enthalpies by 0.03 eV per atom and volumes by 1% on average."}, "notes": ["A learned potential took the relaxation's first steps, and DFT finished it. No distortion of lower symmetry was looked for, except any that an order of spins or orbitals brings, so the crystal may be unstable against one.", "The values with spin–orbit coupling rest on a further run, with no atom moved and the spins started along c. All the others leave it out.", "The hull is built from a list of measured and predicted phases of these elements, in the same method. Most of those were relaxed by a learned potential and then loosely by DFT, which in a few left the potential's cell as it was.", "The energies of the metals with a U, and of O₂, F₂ and Cl₂, each have a shift that is fitted to measured formation enthalpies.", "Through its 9 O, Ac shares faces with 1 Nb and 1 V, edges with 6 Ac, 3 Nb and 3 V, and corners with 6 Ac. Through its 6 O, Nb shares faces with 2 Ac, edges with 6 Ac, and corners with 6 V. Through its 6 O, V shares faces with 2 Ac, edges with 6 Ac, and corners with 6 Nb.", "The formation energy is relative to fcc Ac, bcc Nb, V's fitted energy and O₂'s fitted energy.", "Our list of phases has no other structure of this formula, so none was compared.", "Actinium has no stable isotope, so this crystal is radioactive.", "r²SCAN+U can choose the wrong magnetic order, or give one to a crystal that really has none."], "caution": "Some of these results are doubtful; see the notes after them.", "values": {"formation_energy_eV_per_atom": -3.247, "energy_above_hull_meV_per_atom": 33, "band_gap_eV": 0.35, "gap_is_direct": false, "least_direct_gap_eV": 0.81, "density_g_per_cm3": 8.52, "volume_Å3_per_atom": 13.53, "magnetic_order": "ferrimagnetic", "kind_of_order_is_decided_in_this_method": true, "net_moment_μB_per_formula_unit": 2.0, "formation_energy_with_spin_orbit_eV_per_atom": -3.243, "band_gap_with_spin_orbit_eV": 0.32, "dimensions_of_bonding": 3, "is_polar": false, "nearest_neighbours_Å": {"Nb–O": 2.05, "V–O": 2.11, "Ac–O": 2.54}, "neighbours": {"Ac": "9 O (3 at 2.54, 3 at 2.85 and 3 at 2.86 Å) [3 more O at 3.34 Å]", "Nb": "6 O at 2.05 Å [NbO₆ octahedron, angles 86 to 94°]", "V": "6 O at 2.11 Å [VO₆ octahedron]", "O": "1 Nb at 2.05 Å, 1 V at 2.11 Å (Nb–O–V 158°) and 3 Ac (1 at 2.54, 1 at 2.85 and 1 at 2.86 Å)"}, "shortest_distances_of_other_pairs_Å": {"Ac–Nb": 3.38, "Ac–V": 3.4}, "lowest_mixture_of_other_formulas": [{"formula": "AcNbO4", "space_group": "I4_1/a", "share_of_atoms": 0.4, "formation_energy_eV_per_atom": -3.522, "structure_is_by_analogy": true}, {"formula": "Ac3NbO7", "space_group": "Cmcm", "share_of_atoms": 0.367, "formation_energy_eV_per_atom": -3.622, "structure_is_by_analogy": true}, {"formula": "AcVO3", "space_group": "Pnma", "share_of_atoms": 0.167, "formation_energy_eV_per_atom": -3.262, "structure_is_by_analogy": true}, {"formula": "V", "share_of_atoms": 0.067}], "energy_above_that_mixture_meV_per_atom": 33}, "structure": {"cell": {"a": 5.88, "c": 13.551}, "sites": [["Ac", "6c", 0, 0, 0.2491], ["Nb", "3a", 0, 0, 0], ["V", "3b", 0, 0, 0.5], ["O", "18f", 0.003, 0.4332, 0.7478]], "relaxed_in": "r²SCAN+U (U = 1 eV on V)", "before_relaxation": {"source": "a calculated one from the Alexandria database", "space_group": "R-3", "cell": {"a": 5.944, "c": 13.664}, "sites": [["Ac", "6c", 0, 0, 0.2489], ["Nb", "3a", 0, 0, 0], ["V", "3b", 0, 0, 0.5], ["O", "18f", 0.0044, 0.4268, 0.7481]]}}, "notes_on_the_results": {"notes": ["The lowest calculated mixture of competing phases rests on the fitted energy of V, with which that metal's compounds are usually off by 0.1 eV for each of its atoms, and seldom by over 0.3. Alloys and other metal-rich compounds of V are left out in r²SCAN+U, and one of them might lower the mixture.", "Occupations of the d shells' natural orbitals, out of 1 for each spin, with U = 1 eV on V: V, majority 0.94 × 2, 0.92, 0.16 × 2 and minority 0.14 × 2, 0.06, 0.05 × 2.", "The electrons with a U may settle in several states, and this is the lowest that a search found in this cell.", "The band gap is indirect, from a point near k = (0.07, 0.07, 1.5) to Γ. Both edges of the gap belong to the minority spin. The least direct gap within one spin lies at a point near k = (0.17, −0.07, 1.43). Here k is in the reciprocal axes of the conventional cell.", "The crystal has moments on Nb, which has no U, and in our tests on such compounds the gap in r²SCAN+U was typically a third of HSE06's."]}, "run_times": {"relaxation_and_ground_state": ["The learned potential PET-OMat, first guess at the structure, which DFT may not use (10 atoms): 8 s on 4 vCPUs (AMD EPYC).", "r²SCAN+U single point, 13 runs: from 12 s (10 atoms, 50 k-points, spin-polarised, light settings) to 94 s (20 atoms, 49 k-points, spin-polarised, light settings) on 4 vCPUs (Intel Xeon), summing to 7.9 min.", "r²SCAN+U single point, 11 runs (spin-polarised): from 11 s (20 atoms, 54 k-points, light settings) to 5.9 min (40 atoms, 64 k-points, light settings) on 16 vCPUs, summing to 18 min.", "r²SCAN+U search for the lowest filling of the orbitals, 2 runs (10 atoms, 3×3×3 k-mesh, spin-polarised, light settings): 10 to 14 s each on 4 vCPUs (Intel Xeon).", "r²SCAN+U relaxation, 4 runs (spin-polarised): from 78 s (10 atoms, 5×5×5 k-mesh, 9 steps) to 15 min (40 atoms, 40 k-points, 7 steps) on 16 vCPUs (Intel Xeon), summing to 33 min.", "r²SCAN+U single point with band energies, 2 runs (10 atoms, 324 k-points, spin-polarised): 14 s (bands at 174 k-points) and 21 s (bands at 23 k-points) on 16 vCPUs.", "r²SCAN+U single point with band energies (10 atoms, 98 k-points, bands at 17 k-points, spin-polarised): 37 s on 4 vCPUs (Intel Xeon).", "r²SCAN+U+SOC single point with band energies (10 atoms, 98 k-points, bands at 17 k-points): 45 s on 16 vCPUs (Intel Xeon).", "Together these used 15 vCPU-hours."]}}